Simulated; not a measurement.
{"formula": "C36H34N2", "space_group": "P-1", "property": "electric field gradients and quadrupole couplings", "method": {"name": "r²SCAN+rVV10", "program": "dft", "known_error": "In our tests on 74 crystals, 83 quadrupole couplings of various elements lay typically 10% from the measured ones, and within 25% four times in five, though small ones can be far off."}, "notes": ["The gradients are for atoms at rest. Vzz is the tensor's principal value of largest size. A coupling is the size of eQVzz/h, for the isotope's tabulated quadrupole moment Q (Stone, IAEA, INDC(NDS)-0833, 2021). A site's number counts its element's sites in the structure's order.", "Our tests had no ²H, and no ¹⁴N in a molecule. Where water or a CH₃, NH₃ or NH₄ group turns, a measured coupling is an average, and can be far smaller.", "The remaining notes are on the crystal's structure and ground state.", "In a crystal of molecules, the gap in r²SCAN+rVV10 was typically 35 to 45% narrower than by G₀W₀ in our tests."], "caution": "Some of these results are doubtful; see the notes after them.", "structure": {"cell": {"a": 6, "b": 11.387, "c": 11.652, "alpha": 119.7, "beta": 105.06, "gamma": 93.46}, "sites": [["C", "2i", 0.0127, 0.1545, 0.2501], ["C", "2i", 0.0215, 0.8399, 0.5457], ["C", "2i", 0.0955, 0.8083, 0.6487], ["C", "2i", 0.1666, 0.0947, 0.4575], ["C", "2i", 0.1994, 0.0857, 0.2501], ["C", "2i", 0.2218, 0.7544, 0.1078], ["C", "2i", 0.2326, 0.6499, 0.1364], ["C", "2i", 0.2773, 0.0589, 0.3577], ["C", "2i", 0.3094, 0.049, 0.143], ["C", "2i", 0.3135, 0.5365, 0.7663], ["C", "2i", 0.3358, 0.1215, 0.078], ["C", "2i", 0.3466, 0.3044, 0.8054], ["C", "2i", 0.3538, 0.1975, 0.831], ["C", "2i", 0.373, 0.5458, 0.3413], ["C", "2i", 0.4303, 0.8324, 0.126], ["C", "2i", 0.4494, 0.505, 0.2129], ["C", "2i", 0.448, 0.6185, 0.1808], ["C", "2i", 0.4719, 0.055, 0.9931], ["H", "2i", 0.0516, 0.8247, 0.8325], ["H", "2i", 0.1098, 0.8136, 0.4685], ["H", "2i", 0.0535, 0.7761, 0.0711], ["H", "2i", 0.0695, 0.589, 0.1212], ["H", "2i", 0.1763, 0.3244, 0.7697], ["H", "2i", 0.1802, 0.4525, 0.6696], ["H", "2i", 0.192, 0.1337, 0.8134], ["H", "2i", 0.2422, 0.7576, 0.6523], ["H", "2i", 0.2016, 0.574, 0.3289], ["H", "2i", 0.2286, 0.0726, 0.5391], ["H", "2i", 0.2703, 0.2133, 0.0976], ["H", "2i", 0.25, 0.5628, 0.854], ["H", "2i", 0.3159, 0.4144, 0.1215], ["H", "2i", 0.3587, 0.4595, 0.3579], ["H", "2i", 0.3304, 0.627, 0.7567], ["H", "2i", 0.4267, 0.0109, 0.3639], ["H", "2i", 0.5038, 0.6346, 0.4352], ["N", "2i", 0.4268, 0.94, 0.0982]], "relaxed_in": "r²SCAN+rVV10", "starting_structure": "a measured one from the Crystallography Open Database"}, "values": {"sites": {"C1": {"Vzz_1e21_V_per_m2": 2.64, "asymmetry": 0.22}, "C2": {"Vzz_1e21_V_per_m2": 2.68, "asymmetry": 0.23}, "C3": {"Vzz_1e21_V_per_m2": 3.02, "asymmetry": 0.13}, "C4": {"Vzz_1e21_V_per_m2": 3.03, "asymmetry": 0.09}, "C5": {"Vzz_1e21_V_per_m2": 2.45, "asymmetry": 0.52}, "C6": {"Vzz_1e21_V_per_m2": 2.47, "asymmetry": 0.26}, "C7": {"Vzz_1e21_V_per_m2": 2.69, "asymmetry": 0.17}, "C8": {"Vzz_1e21_V_per_m2": 2.56, "asymmetry": 0.22}, "C9": {"Vzz_1e21_V_per_m2": -2.08, "asymmetry": 1.0}, "C10": {"Vzz_1e21_V_per_m2": 0.56, "asymmetry": 0.15}, "C11": {"Vzz_1e21_V_per_m2": -0.63, "asymmetry": 0.92}, "C12": {"Vzz_1e21_V_per_m2": 2.8, "asymmetry": 0.08}, "C13": {"Vzz_1e21_V_per_m2": 2.62, "asymmetry": 0.17}, "C14": {"Vzz_1e21_V_per_m2": 0.75, "asymmetry": 0.15}, "C15": {"Vzz_1e21_V_per_m2": -2.84, "asymmetry": 0.25}, "C16": {"Vzz_1e21_V_per_m2": 0.44, "asymmetry": 0.89}, "C17": {"Vzz_1e21_V_per_m2": 2.99, "asymmetry": 0.18}, "C18": {"Vzz_1e21_V_per_m2": -2.01, "asymmetry": 0.73}, "H1": {"Vzz_1e21_V_per_m2": 2.89, "asymmetry": 0.07, "isotope": "2H", "quadrupole_coupling_size_MHz": 0.2, "highest_NQR_line_MHz": 0.153}, "H2": {"Vzz_1e21_V_per_m2": 2.89, "asymmetry": 0.06, "isotope": "2H", "quadrupole_coupling_size_MHz": 0.2, "highest_NQR_line_MHz": 0.153}, "H3": {"Vzz_1e21_V_per_m2": 2.91, "asymmetry": 0.06, "isotope": "2H", "quadrupole_coupling_size_MHz": 0.201, "highest_NQR_line_MHz": 0.154}, "H4": {"Vzz_1e21_V_per_m2": 2.86, "asymmetry": 0.06, "isotope": "2H", "quadrupole_coupling_size_MHz": 0.198, "highest_NQR_line_MHz": 0.151}, "H5": {"Vzz_1e21_V_per_m2": 2.93, "asymmetry": 0.06, "isotope": "2H", "quadrupole_coupling_size_MHz": 0.202, "highest_NQR_line_MHz": 0.155}, "H6": {"Vzz_1e21_V_per_m2": 2.77, "asymmetry": 0.02, "isotope": "2H", "quadrupole_coupling_size_MHz": 0.191, "highest_NQR_line_MHz": 0.144}, "H7": {"Vzz_1e21_V_per_m2": 2.84, "asymmetry": 0.06, "isotope": "2H", "quadrupole_coupling_size_MHz": 0.196, "highest_NQR_line_MHz": 0.15}, "H8": {"Vzz_1e21_V_per_m2": 2.88, "asymmetry": 0.06, "isotope": "2H", "quadrupole_coupling_size_MHz": 0.199, "highest_NQR_line_MHz": 0.153}, "H9": {"Vzz_1e21_V_per_m2": 2.84, "asymmetry": 0.03, "isotope": "2H", "quadrupole_coupling_size_MHz": 0.196, "highest_NQR_line_MHz": 0.149}, "H10": {"Vzz_1e21_V_per_m2": 2.89, "asymmetry": 0.06, "isotope": "2H", "quadrupole_coupling_size_MHz": 0.2, "highest_NQR_line_MHz": 0.153}, "H11": {"Vzz_1e21_V_per_m2": 3.06, "asymmetry": 0.08, "isotope": "2H", "quadrupole_coupling_size_MHz": 0.212, "highest_NQR_line_MHz": 0.163}, "H12": {"Vzz_1e21_V_per_m2": 2.79, "asymmetry": 0.02, "isotope": "2H", "quadrupole_coupling_size_MHz": 0.193, "highest_NQR_line_MHz": 0.145}, "H13": {"Vzz_1e21_V_per_m2": 2.69, "asymmetry": 0.03, "isotope": "2H", "quadrupole_coupling_size_MHz": 0.186, "highest_NQR_line_MHz": 0.141}, "H14": {"Vzz_1e21_V_per_m2": 2.77, "asymmetry": 0.03, "isotope": "2H", "quadrupole_coupling_size_MHz": 0.192, "highest_NQR_line_MHz": 0.145}, "H15": {"Vzz_1e21_V_per_m2": 2.81, "asymmetry": 0.03, "isotope": "2H", "quadrupole_coupling_size_MHz": 0.194, "highest_NQR_line_MHz": 0.147}, "H16": {"Vzz_1e21_V_per_m2": 2.9, "asymmetry": 0.08, "isotope": "2H", "quadrupole_coupling_size_MHz": 0.201, "highest_NQR_line_MHz": 0.154}, "H17": {"Vzz_1e21_V_per_m2": 2.75, "asymmetry": 0.03, "isotope": "2H", "quadrupole_coupling_size_MHz": 0.19, "highest_NQR_line_MHz": 0.144}, "N": {"Vzz_1e21_V_per_m2": -8.08, "asymmetry": 0.03, "Vzz_axis": "at 89° to its shortest bond (to C)", "isotope": "14N", "quadrupole_coupling_size_MHz": 3.99, "highest_NQR_line_MHz": 3.03}}}, "ground_state": {"method": "r²SCAN+rVV10", "program": "dft", "energy_above_hull_meV_per_atom": 148, "magnetic_order": "none"}, "notes_on_the_results": {"notes": ["By Löwdin's projections, N's p orbital along the axis of Vzz holds 1.55 electrons, and the two across it 1.18 each on average. These counts move charge from anions to cations, so they compare only between sites with like neighbours, and to about 0.03 electron. In our tests such counts followed large changes of a gradient, but not always those of about 10%.", "Where the asymmetry is near 1, Vzz's sign and axis say little.", "The remaining notes are on the crystal's structure and ground state.", "Its volume ends 8% smaller than in the measured structure from which it began. The calculation leaves out thermal and zero-point expansion."]}, "run_times": {"this_property": ["r²SCAN+rVV10 single point with electric field gradients (72 atoms, 72 k-points): 25 s on 16 vCPUs (AMD EPYC).", "r²SCAN+rVV10 single point (72 atoms, 72 k-points): 43 s on 16 vCPUs (AMD EPYC).", "Together these used 18 vCPU-minutes."]}}